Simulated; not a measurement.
{"material": "amorphous SiO₂/largely crystalline HfO₂ with an oxide layer of 75% Y and 25% Tl", "family": "dipole layers between amorphous silica and largely crystalline hafnia", "design": {"dopant": "Tl", "codopant": "Y", "share": 75}, "added_cations_1e14_per_cm2": {"Tl": 1.81, "Y": 5.44}, "method": "Learned potentials made this structure. NEP89 quenched the two films, and PET-MAD relaxed them, and then, with every mass set to 25 u, melted the middle of the stack at 5000 K, held it at 3200 K for 4.5 ps, cooled it to 1400 K in 9 ps and then to 100 K, and relaxed it. r²SCAN at 500 eV (PAW, Γ point, dipole correction) then relaxed it for up to 12 steps, towards 0.12 eV/Å. Atoms tagged 0 stayed where the potentials put them, and those tagged 2 moved as one body. The undoped stacks' and crystalline oxides' values were calculated beforehand in the DFT code, with the same PAW files. A threshold shift is the vacuum step of a blank, which is the same stack with a layer of HfO₂, less this stack's.", "check_against_measurements": "This method missed its check: for six elements, differences between mean shifts were 0.32 V off, where 0.25 was allowed and predicting no change gives 0.44. That supports a large change's direction, and not its size. The other quantities are unchecked. No measured shift was compared for Tl. Measured with Y alone, in other stacks: −0.14 V for 0.1 nm of its oxide, and −0.22 V for 0.7 nm (Zheng et al., IEEE Transactions on Electron Devices, 2022).", "limits": "There is no silicon channel, gate metal or fixed charge, and the layer was put at the interface by hand. The potentials have no explicit long-range electrostatics. PET-MAD's energies favour large dipoles more than r²SCAN's do, so it probably exaggerates differences between layers. The slab's free faces can set its gap. The melt's height is fixed by an assumed volume for each oxide, which the added thickness mostly repeats.", "note": "This is one small glass. Its step scatters from glass to glass by 0.6 to 1.2 V, depending on the layer, so only the mean of many is a prediction. A state's shares are as the DFT code divides it among the atoms, and another division would give other shares.", "zero_of_the_shifts": "The blank only adds HfO₂ to HfO₂, which should shift nothing, yet its vacuum step lies 0.26 ± 0.05 V from that of the stack with no layer, for an unknown cause. So the zero of these shifts is unsure by about that much, and those from the blank were mostly more negative than the measured ones.", "threshold_shift_of_all_cells_V": {"mean": -0.614, "standard_error": 0.071, "cells": 126, "mean_from_the_stack_with_no_layer": -0.345}, "r2SCAN": {"vacuum_step_hafnia_less_silica_eV": -1.329, "slab_gap_eV": 3.611, "highest_filled_state_shares": {"Si": 0.0, "O": 0.56, "Hf": 0.02, "Y": 0.03, "Tl": 0.38}, "lowest_empty_state_shares": {"Si": 0.01, "O": 0.41, "Hf": 0.09, "Y": 0.13, "Tl": 0.36}, "threshold_shift_V": 0.368, "largest_force_left_eV_per_angstrom": 0.068, "dopants": {"Tl": {"effective_coordination_number": 3.15, "oxygen_bond_angstrom": 2.521, "share_of_its_oxygens_on_Si": 0.0, "share_of_its_oxygens_on_Hf": 0.86}, "Y": {"effective_coordination_number": 4.9, "oxygen_bond_angstrom": 2.241, "share_of_its_oxygens_on_Si": 0.24, "share_of_its_oxygens_on_Hf": 0.67}}, "Si_O_Si_bridges": 46, "oxygens_on_one_Si": 4, "O_O_bonds": 0}, "structure_from_the_learned_potentials": {"cell_angstrom": [10.5, 10.5, 29.0], "elements": "Si O Si O O Si Si O Si O O O O Si O Si O O O O Si O Si O O Si Si Si O O O O Si O O Si O O O Si O O O Si O Si O O O O O O O Si Si O O O O O O O Si Si Si O Si O O Si O O Hf Hf Hf Hf Hf O O O Hf Hf O Hf Hf O O O O O O Hf O O O O O O Hf Hf O Hf O O O O O O Hf O O O Hf O Hf O Hf Hf O O O O O Hf O Hf O O O O O Hf Hf O Hf Hf O O O O O O O O Y O Y O O O O Y Y O O O Tl Y Y Tl O O", "tags": "111100101001000000000101111000010101001010100010101100110001111111110011222122222111221121121212111112121112121222121121221212121221122121112122111111111111111111", "positions_angstrom": [[7.152, 4.767, 8.957], [8.077, 0.147, 13.043], [0.834, 1.819, 10.914], [0.249, 8.011, 12.407], [0.617, 8.298, 5.623], [5.634, 7.336, 8.303], [5.439, 4.153, 11.307], [6.863, 6.361, 8.753], [9.953, 7.677, 11.032], [8.092, 10.269, 7.699], [0.619, 5.64, 5.758], [4.926, 8.179, 9.524], [3.835, 1.949, 5.133], [0.667, 4.243, 6.589], [4.625, 6.351, 7.477], [8.202, 0.136, 6.105], [4.425, 3.103, 7.374], [7.179, 9.641, 5.293], [0.771, 4.534, 8.187], [8.822, 2.155, 8.333], [4.677, 1.736, 8.212], [5.892, 4.077, 9.737], [8.435, 2.931, 6.966], [2.406, 9.217, 9.693], [8.267, 2.61, 11.73], [2.958, 6.146, 11.565], [3.886, 1.475, 11.099], [1.352, 7.004, 6.219], [7.817, 1.752, 5.982], [5.42, 7.312, 5.131], [9.778, 3.491, 6.266], [10.261, 9.036, 10.099], [3.579, 0.453, 5.776], [2.31, 1.705, 11.69], [2.006, 3.444, 6.156], [3.795, 8.88, 10.477], [9.753, 10.49, 5.624], [1.272, 7.04, 7.852], [3.488, 7.715, 11.557], [5.799, 8.831, 5.697], [3.805, 1.883, 9.554], [2.869, 7.014, 5.67], [7.773, 0.956, 16.456], [7.788, 0.97, 8.748], [6.238, 1.427, 8.536], [0.658, 9.84, 6.121], [8.476, 4.491, 9.849], [2.009, 0.063, 5.566], [10.393, 6.457, 10.024], [0.725, 9.852, 7.73], [8.005, 0.501, 10.286], [10.206, 0.96, 11.759], [3.978, 0.544, 7.354], [3.627, 3.347, 5.978], [7.93, 6.016, 12.418], [0.97, 0.935, 9.59], [5.976, 8.555, 7.29], [4.214, 4.76, 5.379], [7.401, 4.099, 7.489], [8.39, 7.258, 11.41], [7.641, 6.59, 13.864], [4.94, 2.584, 11.759], [9.171, 3.852, 11.173], [1.071, 5.934, 9.047], [8.505, 0.994, 11.768], [4.169, 5.07, 11.575], [0.95, 9.817, 9.298], [9.219, 4.983, 12.326], [4.566, 9.791, 5.215], [4.319, 6.324, 5.875], [0.194, 3.298, 10.836], [2.318, 5.829, 10.07], [6.864, 4.389, 22.337], [9.452, 2.636, 23.436], [4.201, 9.638, 23.428], [2.513, 8.022, 18.246], [9.454, 9.635, 23.433], [8.305, 0.889, 23.861], [5.455, 6.137, 21.852], [2.733, 6.138, 22.048], [1.618, 4.389, 22.339], [5.289, 6.082, 19.782], [1.104, 2.062, 17.947], [0.158, 2.502, 19.684], [9.451, 6.134, 23.435], [5.495, 4.392, 23.812], [9.377, 7.968, 19.873], [1.443, 0.874, 20.187], [0.245, 7.891, 23.802], [6.564, 2.515, 18.315], [6.702, 4.418, 20.125], [1.618, 7.889, 22.332], [1.33, 9.665, 18.194], [8.303, 4.389, 23.863], [2.537, 0.456, 16.269], [0.244, 4.384, 23.809], [2.624, 9.237, 13.952], [9.37, 0.889, 20.044], [2.763, 0.853, 18.292], [7.92, 0.882, 18.584], [6.693, 9.652, 18.341], [6.867, 7.884, 22.333], [4.162, 4.436, 19.525], [2.731, 2.641, 22.052], [6.592, 0.856, 20.216], [4.131, 2.278, 17.784], [0.038, 9.096, 15.064], [0.206, 2.631, 21.854], [5.112, 2.607, 19.702], [7.985, 6.135, 22.042], [6.582, 7.873, 20.203], [5.452, 2.647, 21.852], [6.868, 0.889, 22.334], [2.73, 9.639, 22.04], [0.004, 9.676, 19.766], [5.494, 0.89, 23.8], [3.836, 9.503, 15.522], [5.236, 9.587, 19.689], [8.305, 7.882, 23.861], [0.913, 4.373, 20.103], [7.98, 2.64, 22.047], [3.054, 7.892, 23.859], [9.236, 9.808, 18.097], [4.201, 2.64, 23.438], [4.065, 7.662, 19.531], [1.615, 0.888, 22.334], [4.087, 0.842, 19.922], [3.054, 0.887, 23.859], [8.983, 5.865, 18.544], [0.203, 9.64, 21.848], [5.495, 7.889, 23.805], [7.91, 7.948, 18.436], [7.643, 4.382, 18.245], [3.054, 4.392, 23.869], [4.203, 6.139, 23.438], [0.125, 6.268, 19.694], [5.454, 9.634, 21.845], [5.477, 8.316, 15.205], [9.038, 2.931, 18.534], [6.879, 4.284, 16.362], [0.21, 6.134, 21.855], [3.983, 9.628, 17.954], [0.245, 0.884, 23.808], [7.977, 9.636, 22.051], [1.445, 7.42, 14.371], [1.303, 6.422, 18.119], [5.899, 2.221, 16.255], [0.532, 1.356, 14.583], [7.924, 7.967, 16.444], [5.302, 0.447, 15.163], [2.145, 5.963, 12.929], [0.192, 0.28, 16.405], [0.658, 10.148, 13.306], [2.788, 7.783, 16.253], [6.411, 6.301, 18.1], [6.656, 4.992, 12.026], [2.544, 4.37, 17.397], [7.23, 9.754, 15.036], [6.578, 6.505, 15.688], [2.526, 2.481, 14.63], [4.228, 10.355, 11.173], [1.395, 7.952, 20.194]]}, "structure_after_r2SCAN": {"cell_angstrom": [10.5, 10.5, 29.0], "elements": "Si O Si O O Si Si O Si O O O O Si O Si O O O O Si O Si O O Si Si Si O O O O Si O O Si O O O Si O O O Si O Si O O O O O O O Si Si O O O O O O O Si Si Si O Si O O Si O O Hf Hf Hf Hf Hf O O O Hf Hf O Hf Hf O O O O O O Hf O O O O O O Hf Hf O Hf O O O O O O Hf O O O Hf O Hf O Hf Hf O O O O O Hf O Hf O O O O O Hf Hf O Hf Hf O O O O O O O O Y O Y O O O O Y Y O O O Tl Y Y Tl O O", "tags": "111100101001000000000101111000010101001010100010101100110001111111110011222122222111221121121212111112121112121222121121221212121221122121112122111111111111111111", "positions_angstrom": [[7.162, 4.769, 8.952], [8.131, 0.106, 12.979], [0.873, 1.809, 10.883], [0.234, 7.95, 12.357], [0.617, 8.298, 5.623], [5.634, 7.336, 8.303], [5.468, 4.13, 11.291], [6.863, 6.361, 8.753], [9.954, 7.652, 10.977], [8.092, 10.269, 7.699], [0.619, 5.64, 5.758], [4.945, 8.178, 9.523], [3.835, 1.949, 5.133], [0.667, 4.243, 6.589], [4.625, 6.351, 7.477], [8.202, 0.136, 6.105], [4.425, 3.103, 7.374], [7.179, 9.641, 5.293], [0.771, 4.534, 8.187], [8.822, 2.155, 8.333], [4.677, 1.736, 8.212], [5.906, 4.065, 9.722], [8.435, 2.931, 6.966], [2.421, 9.194, 9.703], [8.307, 2.594, 11.705], [2.984, 6.116, 11.534], [3.914, 1.454, 11.092], [1.352, 7.004, 6.219], [7.817, 1.752, 5.982], [5.42, 7.312, 5.131], [9.778, 3.491, 6.266], [10.282, 9.026, 10.076], [3.579, 0.453, 5.776], [2.338, 1.678, 11.674], [2.006, 3.444, 6.156], [3.814, 8.861, 10.482], [9.753, 10.49, 5.624], [1.272, 7.04, 7.852], [3.521, 7.677, 11.539], [5.799, 8.831, 5.697], [3.814, 1.877, 9.555], [2.869, 7.014, 5.67], [7.809, 0.924, 16.259], [7.788, 0.97, 8.748], [6.238, 1.427, 8.536], [0.658, 9.84, 6.121], [8.494, 4.483, 9.829], [2.009, 0.063, 5.566], [10.422, 6.429, 10.004], [0.725, 9.852, 7.73], [8.002, 0.482, 10.269], [10.228, 0.937, 11.679], [3.978, 0.544, 7.354], [3.627, 3.347, 5.978], [7.972, 5.989, 12.352], [1.03, 0.928, 9.562], [5.976, 8.555, 7.29], [4.214, 4.76, 5.379], [7.401, 4.099, 7.489], [8.391, 7.217, 11.314], [7.721, 6.599, 13.782], [4.98, 2.559, 11.74], [9.207, 3.832, 11.134], [1.101, 5.921, 9.033], [8.545, 0.981, 11.726], [4.201, 5.045, 11.573], [0.977, 9.81, 9.289], [9.263, 4.961, 12.286], [4.566, 9.791, 5.215], [4.319, 6.324, 5.875], [0.23, 3.285, 10.792], [2.365, 5.808, 10.032], [6.864, 4.344, 22.106], [9.452, 2.591, 23.204], [4.201, 9.593, 23.197], [2.511, 7.982, 18.048], [9.454, 9.591, 23.202], [8.305, 0.844, 23.63], [5.455, 6.092, 21.621], [2.733, 6.093, 21.817], [1.618, 4.344, 22.108], [5.299, 6.034, 19.561], [1.119, 2.044, 17.719], [0.166, 2.467, 19.454], [9.451, 6.09, 23.204], [5.495, 4.347, 23.581], [9.392, 7.919, 19.671], [1.453, 0.835, 19.955], [0.245, 7.846, 23.57], [6.575, 2.475, 18.09], [6.714, 4.381, 19.9], [1.618, 7.844, 22.1], [1.33, 9.625, 17.968], [8.303, 4.344, 23.632], [2.527, 0.424, 16.051], [0.244, 4.339, 23.578], [2.61, 9.175, 13.799], [9.388, 0.849, 19.814], [2.769, 0.816, 18.069], [7.926, 0.848, 18.376], [6.682, 9.616, 18.111], [6.867, 7.839, 22.102], [4.174, 4.389, 19.317], [2.73, 2.596, 21.82], [6.597, 0.819, 19.99], [4.14, 2.238, 17.564], [0.038, 9.069, 14.946], [0.206, 2.586, 21.622], [5.122, 2.556, 19.474], [7.985, 6.09, 21.81], [6.594, 7.828, 19.974], [5.452, 2.602, 21.621], [6.868, 0.844, 22.102], [2.73, 9.594, 21.809], [0.011, 9.627, 19.541], [5.494, 0.845, 23.569], [3.851, 9.457, 15.341], [5.237, 9.542, 19.46], [8.304, 7.837, 23.63], [0.938, 4.335, 19.868], [7.98, 2.596, 21.816], [3.054, 7.848, 23.627], [9.22, 9.743, 17.901], [4.201, 2.595, 23.207], [4.081, 7.613, 19.306], [1.615, 0.844, 22.103], [4.094, 0.795, 19.704], [3.054, 0.842, 23.628], [8.977, 5.826, 18.331], [0.203, 9.595, 21.617], [5.495, 7.844, 23.573], [7.923, 7.906, 18.236], [7.646, 4.341, 18.017], [3.054, 4.347, 23.638], [4.203, 6.094, 23.206], [0.127, 6.22, 19.457], [5.454, 9.59, 21.614], [5.467, 8.263, 15.009], [9.046, 2.901, 18.325], [6.883, 4.242, 16.144], [0.21, 6.089, 21.623], [3.977, 9.588, 17.736], [0.244, 0.839, 23.576], [7.977, 9.591, 21.82], [1.423, 7.356, 14.312], [1.255, 6.42, 17.859], [5.935, 2.19, 16.023], [0.5, 1.327, 14.4], [7.902, 7.916, 16.258], [5.31, 0.396, 14.993], [2.136, 5.917, 12.868], [0.156, 0.286, 16.228], [0.675, 10.076, 13.184], [2.83, 7.724, 16.075], [6.41, 6.243, 17.877], [6.693, 4.949, 12.014], [2.577, 4.346, 17.234], [7.234, 9.681, 14.887], [6.532, 6.453, 15.515], [2.475, 2.452, 14.515], [4.261, 10.336, 11.162], [1.41, 7.904, 19.966]]}, "run_times": ["melt and quench of 2 cells with the learned potential PET-MAD, 64 runs (162 atoms): 1,993 to 5,493 s each on 4 vCPUs (AMD EPYC, Intel Xeon).", "r²SCAN relaxation, 126 runs (162 atoms): 98 to 1,571 s each on 16 vCPUs (AMD EPYC, Intel Xeon).", "HSE06 single point, 3 runs (162 atoms): 834 to 1,563 s each on 16 vCPUs (Intel Xeon)."]}